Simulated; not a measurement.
{"formula": "Hf5Ge3", "space_group": "P6_3/mcm", "property": "dilute substitutional solute", "of": {"solute": "B", "on_the_site_of": "Ge"}, "method": {"name": "r²SCAN supercell, relaxed in a fixed cell and corrected for its strain", "program": "dft", "known_error": "In pure non-magnetic metals, plain r²SCAN missed 22 measured heats of solution by 0.13 eV on average and up to 0.5, 32 changes of volume by 0.6 Å³ and up to 3.8, with transition metals' the worst, and 18 bindings with a vacancy by 0.07 eV and up to 0.2, and all three heats at saturation were 0.3 to 0.7 eV too high; no compound was checked."}, "notes": ["One atom of B took the place of one of Ge in a supercell of 48 atoms that repeats every 9.7 Å, and the atoms were relaxed in the fixed cell.", "The values leave out spin–orbit coupling."], "values": {"replaces": "Ge", "heat_of_solution_from_its_element_eV": 0.27, "chemical_potential_of_the_replaced_atom_for_that_heat_from_its_element_eV": -1.13, "heat_of_solution_at_saturation_eV": 1.62, "change_of_volume_Å3_per_solute_atom": -8.5}, "structure": {"cell": {"a": 7.96, "c": 5.53}, "sites": [["Hf", "4d", "1/3", "2/3", 0], ["Hf", "6g", 0.2525, 0, 0.25], ["Ge", "6g", 0.6109, 0, 0.25]], "relaxed_in": "r²SCAN", "starting_structure": "a calculated one from the Materials Project"}, "ground_state": {"method": "r²SCAN", "program": "dft", "energy_above_hull_meV_per_atom": 8, "magnetic_order": "none"}, "notes_on_the_results": {"notes": ["Its heat of solution on Ge is 0.27 eV, counted from α-rhombohedral B (space group R-3m). That is for the growth of the host that favours the solute most, with a chemical potential, counted from the element at 0 K, of −1.13 eV for Ge, in equilibrium with solid Hf₃Ge₂ from the Materials Project and solid Hf₂Ge from the Materials Project. At saturation the heat on Ge is 1.62 eV, with chemical potentials, counted from the elements at 0 K, of −1.35 eV for B and −1.13 eV for Ge, in equilibrium with solid Hf₃Ge₂ from the Materials Project, solid Hf₂Ge from the Materials Project and solid HfB₂ from the Materials Project. The higher the heat at saturation, the less dissolves there. The other elements' sites weren't calculated, and may be cheaper.", "Relaxing moves the nearest atoms: 9 Hf by 0.10 Å inwards on average. The B ends 0.10 Å off the site, and as nearest neighbours has 9 Hf at 2.54 to 2.86 Å. By the cell's stress and the host's bulk modulus, each atom of B would shrink the crystal by 8.5 Å³, or 45% of a mean atom's volume. For the fixed cell's strain, 0.02 eV has been taken off its energy there. This state has no moments, and no run started with one on the solute.", "No site between the atoms was calculated, and B usually prefers one in a metal. The cell was relaxed again after the B had been pushed 0.3 Å off its place, so that no symmetry could hold it. That gained no more than 0.02 eV. A lower form may still have been missed. Zero-point motion and the entropy of vibrations are left out."]}, "run_times": {"this_property": ["Choice of a supercell: 2 s on 16 vCPUs (AMD EPYC).", "r²SCAN single point (16 atoms, 588 k-points): 23 s on 16 vCPUs (AMD EPYC).", "r²SCAN single point, 3 runs: from 24 s (16 atoms, 588 k-points) to 4.6 min (48 atoms, 196 k-points) on 16 vCPUs (AMD EPYC), summing to 5.4 min.", "r²SCAN relaxation in a fixed cell, 3 runs (48 atoms, 3×3×3 k-mesh): from 74 s (4 steps) to 2.9 min (5 steps) on 16 vCPUs, summing to 6.1 min.", "Together these used 3.2 vCPU-hours.", "Its runs, timed or not, include those on the perfect crystal, but not any shared ones behind its elements' energies and its competing phases."]}}